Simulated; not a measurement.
{"formula": "C4H14Cl4HgN2", "space_group": "P2_1/c", "property": "electric field gradients and quadrupole couplings", "method": {"name": "r²SCAN+rVV10", "program": "dft", "known_error": "These runs use's own PAW data, which differ from the ground state's."}, "notes": ["The gradients are for atoms at rest. Vzz is the tensor's principal value of largest size. A coupling is the size of eQVzz/h, for the isotope's tabulated quadrupole moment Q (Stone, IAEA, INDC(NDS)-0833, 2021). A site's number counts its element's sites in the structure's order.", "Spin–orbit coupling is left out, which can move the gradients at and beside Hg. In our tests it moved some heavy elements' by next to nothing, and Bi's in Bi₂Se₃ by over half.", "We haven't compared a gradient at Hg with measurement, so the known error doesn't cover it.", "Our tests had no ²H, and no ¹⁴N in a molecule. Where water or a CH₃, NH₃ or NH₄ group turns, a measured coupling is an average, and can be far smaller.", "The remaining notes are on the crystal's structure and ground state.", "The gap in r²SCAN+rVV10 is typically 20 to 30% too narrow, by our tests."], "caution": "Some of these results are doubtful; see the notes after them.", "values": {"sites": {"N": {"Vzz_1e21_V_per_m2": 1.38, "asymmetry": 0.32, "isotope": "14N", "quadrupole_coupling_size_MHz": 0.682, "highest_NQR_line_MHz": 0.567}, "H1": {"Vzz_1e21_V_per_m2": 2.89, "asymmetry": 0.03, "isotope": "2H", "quadrupole_coupling_size_MHz": 0.2, "highest_NQR_line_MHz": 0.151}, "H2": {"Vzz_1e21_V_per_m2": 2.69, "asymmetry": 0.03, "isotope": "2H", "quadrupole_coupling_size_MHz": 0.186, "highest_NQR_line_MHz": 0.141}, "H3": {"Vzz_1e21_V_per_m2": 2.61, "asymmetry": 0.03, "isotope": "2H", "quadrupole_coupling_size_MHz": 0.181, "highest_NQR_line_MHz": 0.137}, "H4": {"Vzz_1e21_V_per_m2": 2.55, "asymmetry": 0.09, "isotope": "2H", "quadrupole_coupling_size_MHz": 0.176, "highest_NQR_line_MHz": 0.136}, "H5": {"Vzz_1e21_V_per_m2": 2.6, "asymmetry": 0.04, "isotope": "2H", "quadrupole_coupling_size_MHz": 0.18, "highest_NQR_line_MHz": 0.137}, "H6": {"Vzz_1e21_V_per_m2": 2.55, "asymmetry": 0.08, "isotope": "2H", "quadrupole_coupling_size_MHz": 0.176, "highest_NQR_line_MHz": 0.136}, "H7": {"Vzz_1e21_V_per_m2": 2.6, "asymmetry": 0.07, "isotope": "2H", "quadrupole_coupling_size_MHz": 0.179, "highest_NQR_line_MHz": 0.138}, "Hg": {"Vzz_1e21_V_per_m2": -26.9, "asymmetry": 0.18, "Vzz_axis": "towards a neighbouring Cl", "isotope": "201Hg", "quadrupole_coupling_size_MHz": 252, "highest_NQR_line_MHz": 127}, "C1": {"Vzz_1e21_V_per_m2": 4.26, "asymmetry": 0.19}, "C2": {"Vzz_1e21_V_per_m2": 0.71, "asymmetry": 0.98}, "Cl1": {"Vzz_1e21_V_per_m2": 8.42, "asymmetry": 0.43, "isotope": "35Cl", "quadrupole_coupling_size_MHz": 16.6, "highest_NQR_line_MHz": 8.57}, "Cl2": {"Vzz_1e21_V_per_m2": 14.5, "asymmetry": 0.19, "isotope": "35Cl", "quadrupole_coupling_size_MHz": 28.7, "highest_NQR_line_MHz": 14.4}}}, "structure": {"cell": {"a": 9.042, "b": 7.656, "c": 7.957, "beta": 103.21}, "sites": [["N", "4e", 0.2199, 0.0356, 0.5626], ["H", "4e", 0.1494, 0.045, 0.6469], ["H", "4e", 0.1601, 0.5249, 0.9519], ["H", "4e", 0.2445, 0.163, 0.5352], ["H", "4e", 0.3176, 0.6957, 0.1699], ["H", "4e", 0.4006, 0.6428, 0.8958], ["H", "4e", 0.4141, 0.5044, 0.2605], ["H", "4e", 0.4498, 0.181, 0.4242], ["Hg", "2a", 0, 0, 0], ["C", "4e", 0.3586, 0.5683, 0.1401], ["C", "4e", 0.4633, 0.5858, 0.0174], ["Cl", "4e", 0.0389, 0.7346, 0.7711], ["Cl", "4e", 0.2789, 0.0521, 0.0587]], "relaxed_in": "r²SCAN+rVV10", "starting_structure": "a measured one from the Crystallography Open Database"}, "ground_state": {"method": "r²SCAN+rVV10", "program": "dft", "energy_above_hull_meV_per_atom": 45, "magnetic_order": "none"}, "notes_on_the_results": {"notes": ["Where the asymmetry is near 1, Vzz's sign and axis say little."]}, "run_times": {"this_property": ["r²SCAN+rVV10 single point with electric field gradients (50 atoms, 80 k-points): 38 s on 4 vCPUs (Intel Xeon)."]}}